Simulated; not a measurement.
{"formula": "Ca5Bi3F", "space_group": "I4/mcm", "property": "band gap", "method": {"name": "HSE06, without phonons or spin–orbit coupling, but for the values that name the coupling", "program": "dft"}, "notes": ["The change that spin–orbit coupling makes to the gap is from HSE06 made self-consistent with it.", "In our tests on 16 gaps under 4 eV, HSE06 with the coupling was 0.2 eV narrower than measured on average, and it can be 1 eV narrower in an ionic crystal."], "caution": "Some of these results are doubtful; see the notes after them.", "values": {"band_gap_eV": 0.42, "gap_type": "direct", "valence_top_at": "Γ", "conduction_bottom_at": "Γ", "least_direct_gap_eV": 0.42, "band_gap_with_spin_orbit_eV": 0.0}, "structure": {"cell": {"a": 8.601, "c": 13.937}, "sites": [["Ca", "4c", 0, 0, 0], ["Ca", "16l", 0.1466, 0.6466, 0.1421], ["Bi", "4a", 0, 0, 0.25], ["Bi", "8h", 0.3429, 0.8429, 0], ["F", "4b", 0, 0.5, 0.25]], "relaxed_in": "r²SCAN+rVV10", "starting_structure": "a guess, made by putting other elements into another crystal's structure, and relaxing or resizing it with learned potentials"}, "ground_state": {"method": "r²SCAN+rVV10", "program": "dft", "energy_above_hull_meV_per_atom": 0, "band_gap_eV": 0.44, "band_gap_with_spin_orbit_eV": 0.0, "magnetic_order": "none"}, "notes_on_the_results": {"notes": ["With the coupling, any gap is under 0.05 eV."], "on_the_method": {"known_error": "In our tests on 27 semiconductors to which it gave under 1 eV, HSE06 missed the measured gap by 0.2 eV on average."}}, "run_times": {"this_property": ["HSE06 single point with band energies, 3 runs (18 atoms): from 25 s (2×2×2 k-mesh, bands at 2 k-points) to 85 s (32 k-points, bands at 2 k-points) on 16 vCPUs (AMD EPYC), summing to 2.6 min.", "HSE06+SOC single point (18 atoms, 3×3×3 k-mesh): 2.4 min on 32 vCPUs (AMD EPYC).", "HSE06+SOC single point with band energies, 2 runs (18 atoms, 3×3×3 k-mesh, bands at 3 k-points): 6.9 to 7.4 min each on 16 vCPUs (AMD EPYC).", "Together these used 5.8 vCPU-hours."]}}